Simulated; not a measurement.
{"formula": "Pd9Pt2Bi", "space_group": "P4/mmm", "property": "orbital make-up of the electronic states", "method": {"name": "r²SCAN, with Löwdin's projections of the states", "program": "our DFT code", "known_error": "In our tests on 61 crystals, our DFT code and VASP agreed within 0.05 eV on a centre and 1 point on a share nine times in ten, but another choice of orbitals often changes a share by 10 to 60% of itself, and typically moves a centre by 0.1 eV, or by 0.3 for an early metal's d and 0.7 for a metal's p."}, "notes": ["Our DFT code projects the states on free atoms' orbitals, made orthogonal by Löwdin's method, and our own script averages over energy, so counts and shares are approximate.", "A shell's centre is the mean energy of the middle 80% of its filled states, over all its element's atoms, and its marks are the means around their 10% and 90% points. Its count includes its share of the bonds, so a formally empty shell has one too.", "Energies are from the Fermi level, and states are counted down to −12 eV, or −17 for Bi 6s and Bi 6p. A shell may have gaps between its marks, so its centre is a mean and needn't be a level. Weight in a distant band can pull a mark far out, and the centre too.", "Densities of states are of both spins, and are converged to about 5%, except beside narrow peaks and in dips. Those at the Fermi level are averaged over about 0.1 eV, so beside a steep edge they take in its tail.", "The rest of the states lies in shells that aren't named, such as most elements' outer s, or in no orbital, as between the atoms. Most metals' empty p shells aren't projected on, so their neighbours' counts and shares take in part of that weight.", "These states are calculated without spin–orbit coupling, which would split Bi 6p and Pt 5d.", "The remaining notes are on the crystal's structure and ground state.", "The magnetic orders were compared without spin–orbit coupling, which is strong on Pt, and can change which is lowest."], "caution": "The crystal's structure or ground state is in some doubt; see the notes after the results.", "values": {"filled_shells": {"Pd 4d": {"electrons_per_atom": 9.3, "centre_eV": -2.62, "lower_mark_eV": -4.8, "upper_mark_eV": -0.6}, "Pt 5d": {"electrons_per_atom": 9.0, "centre_eV": -2.8, "lower_mark_eV": -5.0, "upper_mark_eV": -0.5}, "Bi 6s": {"electrons_per_atom": 1.7, "centre_eV": -11.43, "lower_mark_eV": -12.6, "upper_mark_eV": -2.8}, "Bi 6p": {"electrons_per_atom": 2.9, "centre_eV": -4.61, "lower_mark_eV": -6.2, "upper_mark_eV": -1.5}}, "states_at_the_fermi_level_per_eV_per_atom": 1.0, "mean_states_per_eV_per_atom_in_ranges_from_the_fermi_level": {"−1.5 to 0 eV": 1.55, "−0.3 to 0 eV": 1.42, "0 to 0.3 eV": 0.77, "0 to 1.5 eV": 0.44}, "shares_at_the_fermi_level_percent": {"Pd 4d": 69, "Pt 5d": 23, "Bi 6p": 2, "Bi 6s": 1, "the rest": 5}, "states_at_the_fermi_level_per_eV_per_atom_of_its_element": {"Pd 4d": 0.92, "Pt 5d": 1.41, "Bi 6s": 0.093, "Bi 6p": 0.3}}, "structure": {"cell": {"a": 4.006, "c": 11.743}, "sites": [["Pd", "1a", 0, 0, 0], ["Pd", "2e", 0, 0.5, 0.5], ["Pd", "2g", 0, 0, 0.3375], ["Pd", "4i", 0, 0.5, 0.1756], ["Pt", "2h", 0.5, 0.5, 0.3419], ["Bi", "1c", 0.5, 0.5, 0]], "relaxed_in": "r²SCAN", "starting_structure": "a calculated one from the Alexandria database"}, "ground_state": {"method": "r²SCAN", "program": "our DFT code", "energy_above_hull_meV_per_atom": 26, "magnetic_order": "ferromagnetic", "kind_of_order_is_decided_in_this_method": false}, "notes_on_the_results": {"notes": ["Within 1.5 eV of the Fermi level the density of states, per eV and atom and averaged over about 0.1 eV, is highest (1.83) at the lower end of that range. Within 1.5 eV of the Fermi level it is lowest (0.24) at +1.35 eV.", "The remaining notes are on the crystal's structure and ground state.", "The magnetic order is undecided, since the lowest states are too close to rank with confidence. DFT often gives a metal weak moments that the real one lacks, so this one's may not be real.", "Spin–orbit coupling takes the ground state's density of states at the Fermi level from 1.00 to 1.24 per eV per atom. So large a change may come from a sharp peak, and is then unreliable.", "Spin–orbit coupling takes the ground state's largest spin moment from 0.38 to 0.14 μB."]}, "run_times": {"this_property": ["Our DFT code, r²SCAN single point with density of states (12 atoms, 243 k-points, 1,536-point k-mesh for the density of states, spin-polarised): 41 s on 16 vCPUs (AMD EPYC)."]}}